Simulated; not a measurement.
{"kind": "the pinning of a ferroelectric domain wall by a point defect", "material": "LiNbO₃", "phase": "the lithium niobate structure (R3c, on hexagonal axes), whose non-polar parent is R-3c", "condition": "on its own relaxed lattice", "wall": "180° wall on (11-20), the Y wall", "defect": "Yb in place of Li, with a charge of +2", "site": "at (0.25, 0.25, 0.25) of the non-polar parent's rhombohedral cell", "method": "Plane-wave PAW DFT at 0 K, with no applied field and no zero-point energy, in our DFT code, whose builds are named with the runs below. The main method is r²SCAN+rVV10, on whose forces the structures were relaxed. The periodic cell has 220 sites and two walls, and is 28 Å long. Its vectors are held at the clean cell's, midway through a step. The defect repeats every 8.9 Å along the wall, one to 82 Å², and every energy is for that area. A uniform background balances its charge, with no correction. Its images make a charged sheet, whose field can attract a wall that is more polarisable than a domain. One wall was put at 4 places, 2.6 Å apart. At each, the defect began on its own site, wherever the switching had carried that, and its diffusion wasn't searched. Deep in a domain the defect lies 9.0 Å or more from either wall. Each time DFT relaxed it, the learned potential PET-MAD then relaxed 11 shaken copies, and DFT tried the lowest other forms that it found, and those from the wall's other places, if any. Switching carries the defect along, and a wall that leaves it behind wasn't calculated. A wall's stated distance leaves out any slide or lean of under a fifth of a step. At its lowest place, the host's moves and any empty site count from a clean cell whose wall lies only about there, which can shift them by 0.1 Å or more. A climbing elastic band joins each place to the next. It began on the clean wall's path, and on another too where PET-MAD found a lower one from other orders of the moving rows. The values in r²SCAN, PBEsol, LDA and HSE06 are single points on the main method's structures, stretched to each one's own lattice, which tend to agree better than separate relaxations would. A step has separate humps for Li's and Nb's crossings, and the LDA's higher one can differ from the main method's, so no barrier is given in the LDA, and its energies at the bands' tops may lie under its own tops. Our DFT code's energies are on a shifted 2×2×1 k-mesh, at a cutoff of 540 eV (510 in HSE06). Its search for lower electronic states was on for each of those points, which were closed shells, without spin. Yb's 4f shell is held in the core, as in a 3+ ion.", "numerical_checks": "For 55 cases in AlN, GaN and ZnO, a cell of 1.5 or 2 times the area, with longer columns, changed 54 bindings by 0.012 eV on average (7% of their mean size, and 0.15 eV at most, though some under 0.04 eV rose by half or more), and one by 0.22 eV, or 46% (GaN's N vacancy with a charge of +3, which took another form in the wider cell). But the barrier through the defect, less the clean wall's, fell in 46 of the 47 that have one, on average by about 100% of its mean size, and in nine enough to change its sign. For three defects in PbTiO₃, at 2.25 times the area, those two changes were 27% and 87%. For six at HfO₂'s Pbca wall, at twice the area, they were 7% and 104%, and for a charged vacancy the second changed sign. At another of HfO₂'s (010) walls three bindings fell by 8 to 38%, most for a charged vacancy that had held the wall partway through a step. So barriers, and such bindings, hold only for the cell that is named. Other walls of fluorites, and the niobates, hadn't been compared so. In 16 cases VASP's bindings on the same structures differed by 4% on average. Three times as many shaken copies changed none of 15 defects in AlN, HfO₂ and PbTiO₃ by over 1 meV, but shakes can miss a lower form altogether. Only fluorites can have had such starts, and the method says if they did. ", "series": ["The 180° wall on (11-20), the Y wall, in LiNbO₃, on its own relaxed lattice, with a defect at (0.25, 0.25, 0.25) of the non-polar parent's rhombohedral cell, in a supercell of 220 sites, changing the defect"], "lab_check": "No measured barrier or binding energy was found, nor any directly measured wall energy, so those are unchecked. The main method met all three marks on walls' structure, which were set beforehand. Across LiNbO₃'s Y wall Nb's shift changes by 55.5 pm, against an imaged 55 (1% more), and goes from −90% to +90% in 4.8 Å, against 2.6 to 5.2 (arXiv:1807.06525). The Y wall is 11% lower than the X wall, and is the one that real domains favour (as quoted in arXiv:1611.02059).", "frame": "The wall lies in the xy plane, with the domain A above it and B below, and a step moves it upwards, so that B grows. From the non-polar parent, A's cations are shifted against its anions towards +x, and B's towards −x, and at a 90° wall both towards +z as well. A row is a line of atoms along x.", "meanings": "The binding energy is how far the lowest of the wall's places lies below the defect deep in the domain that it prefers. It's about zero or negative for a defect that repels the wall. The highest climb is the largest rise from any place to a later one as the wall passes, where steps beyond those calculated are taken to have the clean barrier.", "binding_energy_eV": {"r²SCAN+rVV10": 0.026, "r²SCAN": 0.024, "PBEsol": 0.015, "LDA": 0.014, "HSE06": 0.027}, "energy_deep_in_B_less_that_deep_in_A_eV": {"r²SCAN+rVV10": 0.0, "r²SCAN": -0.001, "PBEsol": 0.001, "LDA": 0.003, "HSE06": -0.002}, "clean_wall's_barrier_eV": {"r²SCAN+rVV10": 0.212, "r²SCAN": 0.214, "PBEsol": 0.172}, "barrier_of_the_step_through_the_defect_upwards_and_downwards_eV": {"r²SCAN+rVV10": [0.195, 0.188], "r²SCAN": [0.213, 0.212], "PBEsol": [0.182, 0.177], "HSE06": [0.2, 0.204]}, "highest_climb_to_pass_the_defect_upwards_and_downwards_eV": {"r²SCAN+rVV10": [0.272, 0.289], "r²SCAN": [0.3, 0.321], "PBEsol": [0.261, 0.272], "HSE06": [0.286, 0.315]}, "as_the_wall_passes": {"states": ["defect deep in A", "wall 3.9 Å below the defect", "top of band 1", "wall 1.3 Å below the defect", "top of band 2", "wall 1.3 Å above the defect", "top of band 3", "wall 3.8 Å above the defect", "defect deep in B"], "energies_eV": {"r²SCAN+rVV10": [0.0, -0.01, 0.12, 0.067, 0.262, 0.074, 0.213, -0.026, 0.0], "r²SCAN": [0.0, -0.004, 0.124, 0.083, 0.296, 0.084, 0.209, -0.025, -0.001], "PBEsol": [0.0, -0.004, 0.11, 0.075, 0.257, 0.08, 0.193, -0.015, 0.001], "LDA": [0.0, -0.014, 0.098, 0.042, 0.195, 0.07, 0.203, -0.01, 0.003], "HSE06": [0.0, 0.001, 0.119, 0.086, 0.286, 0.082, 0.19, -0.029, -0.002]}}, "in_r²SCAN+rVV10": {"clean_wall_energy_mJ_per_m2": 174, "single_domain": {"lattice_Å": {"a": 5.117, "c": 13.838}, "change_of_polarisation_as_the_wall_passes_by_Berry_phases_µC_per_cm2": 165.4}, "deep_in_A": {"Yb in place of Li": {"distances_to_the_nearest_counter_ions_Å": [2.13, 2.13, 2.13, 2.29, 2.3, 2.32], "Bader_charge": 2.18}, "furthest_move_of_a_host_atom": "O, by 0.20 Å"}, "deep_in_B": {"Yb in place of Li": {"distances_to_the_nearest_counter_ions_Å": [2.13, 2.13, 2.13, 2.29, 2.3, 2.32], "Bader_charge": 2.18}, "furthest_move_of_a_host_atom": "O, by 0.20 Å"}, "at_the_lowest_of_the_wall's_places": {"Yb in place of Li": {"distances_to_the_nearest_counter_ions_Å": [2.12, 2.13, 2.14, 2.29, 2.32, 2.33], "Bader_charge": 2.18}, "furthest_move_of_a_host_atom": "O, by 0.18 Å"}}, "from_the_last_filled_level_to_the_first_empty_one_on_the_k-mesh_deep_in_A_deep_in_B_and_at_the_lowest_place_eV": {"r²SCAN+rVV10": [3.64, 3.64, 3.6], "HSE06": [4.63, 4.64, 4.58], "with_the_walls_and_no_defect": {"r²SCAN+rVV10": 3.61, "HSE06": 4.6}}, "structure_in_r²SCAN+rVV10": {"about": "The atoms within 3.9 Å of the defect at the lowest of the wall's places, in Å from it.", "atoms": ["Yb 0.000 0.000 0.000", "O 0.510 1.834 0.925", "O 0.554 -1.752 1.078", "O 0.551 -0.031 -2.068", "O -1.724 -0.166 1.492", "O -1.709 -1.229 -0.965", "O -1.717 1.437 -0.656", "O 2.670 0.234 1.550", "O 0.434 0.025 3.138", "O 2.728 -1.478 -0.691", "Nb -0.944 3.069 0.015", "O 0.496 -2.728 -1.632", "Nb -0.916 -1.556 2.663", "Nb -3.232 0.002 -0.019", "Nb -0.907 -1.498 -2.720", "O 2.776 1.316 -1.023", "O 0.498 2.798 -1.616", "Nb 1.481 -3.062 -0.063", "Nb 1.451 1.588 -2.680", "Nb 1.437 1.568 2.701", "Li 2.099 2.877 0.010", "Li 2.115 -1.457 2.469", "Li 2.086 -1.416 -2.628", "Nb 3.698 -0.009 -0.012", "Li -2.479 1.496 2.495", "Li -2.451 1.484 -2.581", "Li -2.526 -2.929 -0.029"]}, "run_times": ["r²SCAN+rVV10 relaxation of the unit cell in our DFT code, with starts or steps proposed by the learned potential PET-MAD, and its Berry phases (10 atoms): 77 s on 8 vCPUs (AMD EPYC).", "r²SCAN+rVV10 relaxations and elastic bands of a clean wall in our DFT code, with starts or steps proposed by the learned potential PET-MAD (110 atoms): 1,343 s on 8 vCPUs (AMD EPYC).", "r²SCAN+rVV10 single points in our DFT code, with a search for lower electronic states, 3 runs (110 to 220 atoms): 279 to 1,474 s each on 16 vCPUs (AMD EPYC).", "r²SCAN+rVV10 relaxations and elastic bands of the clean wall in the defect's cell, in our DFT code, with starts or steps proposed by the learned potential PET-MAD (220 atoms): 1,283 s on 32 vCPUs (AMD EPYC).", "r²SCAN+rVV10 relaxations of the defect with the wall at one place, in our DFT code, with starts or steps proposed by the learned potential PET-MAD, 6 runs (220 atoms): 386 to 688 s each on 16 vCPUs (Intel Xeon).", "r²SCAN+rVV10 relaxations in our DFT code, where the defect's forms at the wall's places differed, from each other's: 6 s on 16 vCPUs (AMD EPYC).", "r²SCAN+rVV10 elastic bands of one step of the wall, in our DFT code, with starts or steps proposed by the learned potential PET-MAD, 3 runs (220 atoms): 2,081 to 3,729 s each on 16 vCPUs (AMD EPYC, Intel Xeon).", "r²SCAN relaxation of the unit cell in our DFT code, with starts or steps proposed by the learned potential PET-MAD, and its Berry phases (10 atoms): 94 s on 8 vCPUs (AMD EPYC).", "r²SCAN single points in our DFT code, with a search for lower electronic states, 2 runs (220 atoms): 487 to 1,640 s each on 16 vCPUs (AMD EPYC, Intel Xeon).", "PBEsol relaxation of the unit cell in our DFT code, with starts or steps proposed by the learned potential PET-MAD, and its Berry phases (10 atoms): 50 s on 8 vCPUs (AMD EPYC).", "PBEsol single points in our DFT code, with a search for lower electronic states, 2 runs (220 atoms): 149 to 1,223 s each on 16 vCPUs (AMD EPYC, Intel Xeon).", "LDA relaxation of the unit cell in our DFT code, with starts or steps proposed by the learned potential PET-MAD, and its Berry phases (10 atoms): 43 s on 8 vCPUs (AMD EPYC).", "LDA single points in our DFT code, with a search for lower electronic states, 2 runs (220 atoms): 140 to 1,819 s each on 16 vCPUs (AMD EPYC, Intel Xeon).", "HSE06 relaxation of the unit cell in our DFT code, with starts or steps proposed by the learned potential PET-MAD (10 atoms): 138 s on 8 vCPUs (AMD EPYC).", "HSE06 single points in our DFT code, with a search for lower electronic states (220 atoms): 99 s on one H200.", "HSE06 single points in our DFT code, with a search for lower electronic states (220 atoms): 173 s on one H100."]}